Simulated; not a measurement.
{"formula": "PaPdGeH", "space_group": "P3m1", "property": "effective masses", "method": {"name": "r²SCAN without spin–orbit coupling or phonons, as the bare bands' conductivity masses, averaged over each edge's carriers at 300 K", "program": "The DFT code and BoltzTraP2 26.3.1"}, "notes": ["A carrier's mass is the harmonic mean over directions.", "The distance to the next band is the least at one k-point, among the states within 0.1 eV of the edge.", "In reality an actinide's 5f bands are much changed by spin–orbit coupling and by correlation, which are left out, so the figures for any edge that is made of them are only a rough guide.", "Coordinates of k are in the reciprocal axes of the conventional cell.", "The remaining notes are on the crystal's structure and ground state.", "Few compounds of Pa have been made, so a missing competing phase is likelier than usual.", "The ground state's two gaps alone don't show whether spin–orbit coupling has inverted the bands."], "caution": "Some of these results are doubtful; see the notes after them.", "structure": {"cell": {"a": 4.244, "c": 4.003}, "sites": [["Pa", "1a", 0, 0, 0], ["Pd", "1b", "1/3", "2/3", 0.4371], ["Ge", "1c", "2/3", "1/3", 0.5531], ["H", "1b", "1/3", "2/3", 0.9953]], "relaxed_in": "r²SCAN", "starting_structure": "a calculated one from the Alexandria database"}, "values": {"electron_mass_mₑ": 5.2, "electron_masses_by_direction_mₑ": {"in the ab plane": 6.0, "along c": 4.2}, "electron_density_of_states_mass_mₑ": 12, "effective_density_of_conduction_states_at_300_K_per_cm3": 1.1e+21, "conduction_bottom_at": "near k = (0, 0.11, 0.13)", "distance_to_the_next_conduction_band_eV": 0.14, "hole_mass_mₑ": 1.1, "hole_masses_by_direction_mₑ": {"in the ab plane": 2.7, "along c": 0.48}, "hole_density_of_states_mass_mₑ": 4.1, "effective_density_of_valence_states_at_300_K_per_cm3": 2.1e+20, "valence_top_at": "M", "distance_to_the_next_valence_band_eV": 0.72}, "ground_state": {"method": "r²SCAN", "program": "dft", "energy_above_hull_meV_per_atom": 0, "magnetic_order": "none"}, "notes_on_the_results": {"notes": ["Spin–orbit coupling may invert these bands, which would make these masses false.", "The remaining notes are on the crystal's structure and ground state.", "In r²SCAN, a gap as narrow as this crystal's is often half the real one, or less."], "on_the_method": {"known_error": "We have no test on bands as narrow as its electrons', whose masses depend strongly on the functional, and whose real carriers often hop as small polarons."}}, "run_times": {"this_property": ["r²SCAN single point with band energies, 6 runs (4 atoms, 486 k-points): from 14 s (bands at 1 k-point) to 36 s (bands at 320 k-points) on 4 vCPUs (Intel Xeon), summing to 2.2 min.", "BoltzTraP2, band interpolation and Boltzmann transport (4 atoms, 6 bands, 596 irreducible k-points): 9 s on 4 vCPUs (AMD EPYC).", "Together these used 9.5 vCPU-minutes."]}}